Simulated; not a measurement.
{"formula": "CoVO4", "space_group": "Cmcm", "property": "band gap under pressure", "method": {"name": "r²SCAN+U (U = 2.3 eV on Co and 1 eV on V), from cells of slightly less and more volume with the shape and atoms relaxed, at 0 K", "program": "dft", "known_error": "In our tests of r²SCAN on nine mostly stiff crystals without moments, the gap's dE/d ln V was on average 1.0 eV from the measured one and its dE/dP 7 meV per GPa, though a soft crystal's error per GPa can be many times that."}, "notes": ["The remaining notes are on the crystal's structure and ground state.", "In a compound of low-spin Fe, Co or Ni without moments, the gap in r²SCAN+U can be too wide as well as too narrow."], "caution": "Some of these results are doubtful; see the notes after them.", "values": {"gap_slope_with_pressure_meV_per_GPa": 2.1, "gap_slope_with_log_volume_eV": -0.25, "least_direct_gap_slope_with_log_volume_eV": -0.42, "hydrostatic_bulk_modulus_GPa": 118}, "structure": {"cell": {"a": 5.451, "b": 8.128, "c": 5.763}, "sites": [["Co", "4a", 0, 0, 0], ["V", "4c", 0, 0.3536, 0.25], ["O", "8f", 0, 0.2306, 0.0228], ["O", "8g", 0.2308, 0.9828, 0.25]], "relaxed_in": "r²SCAN+U (U = 2.3 eV on Co and 1 eV on V)", "starting_structure": "a calculated one from the Materials Project"}, "ground_state": {"method": "r²SCAN+U", "program": "dft", "energy_above_hull_meV_per_atom": 38, "band_gap_eV": 1.89, "magnetic_order": "none"}, "notes_on_the_results": {"notes": ["With 2% less and more volume (steps of 0.02 in ln V), and the shape and atoms relaxed, the pressure changes by +2.43 and −2.30 GPa, which is a bulk modulus of 118 GPa. Each 1% of volume changes a by 0.16%, b by 0.44% and c by 0.40%.", "The r²SCAN+U gap changes by +5 meV when squeezed and by −5 meV when stretched, so dE/d ln V is −0.25 eV and dE/dP is 2.1 meV per GPa.", "The least direct gap changes by +8 meV when squeezed and by −9 meV when stretched, so its dE/d ln V is −0.42 eV and its dE/dP is 3.6 meV per GPa.", "A slope of under 1 eV in the volume is within the method's error, so even its sign is unsure.", "The remaining notes are on the crystal's structure and ground state.", "Only estimates put some other structures of this formula higher, so one may still be lower. They rest partly on a stored DFT result in the DFT code's r²SCAN+U+rVV10, shifted by a fit to the scale of the DFT code's r²SCAN+U, and partly on a structure that a learned potential relaxed, and DFT didn't."]}, "run_times": {"this_property": ["r²SCAN+U relaxation in a fixed cell, 6 runs (12 atoms, 320 k-points): from 8 s (5 steps) to 18 s (4 steps) on 16 vCPUs, summing to 62 s.", "r²SCAN+U single point with band energies, 3 runs (12 atoms, 320 k-points): from 7 s (bands at 45 k-points) to 7 s (bands at 44 k-points) on 4 vCPUs (AMD EPYC), summing to 21 s.", "Together these used 18 vCPU-minutes."]}}